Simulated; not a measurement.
{"material": "Im-3m Fe(110) on Im-3m Nb(110)", "family": "joints between two conductors", "design": {"substrate": "Nb", "film": "Fe", "fit": 1}, "method": "One abrupt interface between two stoichiometric slabs in vacuum, at 0 K, with the film strained to the substrate. Indices are on the axes of each space group's standard setting. Each crystal was relaxed beforehand in r²SCAN+rVV10 in VASP. The learned potential PET-MAD ranked its faces and endings, and with D3 chose the arrangement, and but for magnetic metals and some other magnets set the film's thinning and inner displacements and each slab's far face, which DFT holds as they are. r²SCAN+rVV10 in our DFT code (PAW, 480 eV, dipole correction) relaxed up to 6 Å on each side of the interface, and the same atoms of each slab alone, for up to three pairs of endings. The values are those of the pair with the highest work of separation less the cost of its two cuts, which is the potential's less what the bare slabs gain in DFT.", "check_against_measurements": {"summary": "The works were compared with published values for 30 pairs. The 6 pairs of solid elements, whose values rest on estimated surface energies, were 0.27 J/m² off (root mean square), but the 24 of a metal on a carbide, nitride or boride, mostly measured as liquid drops and then raised by 28% (the median by which the solid metals' calculated surface energies exceed their liquids' measured surface tensions), were 1.3 J/m² too high on average, and their differences hardly beat predicting none (1.15 against 1.26 J/m²). The work functions of 41 faces, nearly all of elements, were 0.31 eV off, and 0.11 eV too low on average. Works between other compounds, and the distance, are unchecked. About a fifth of the library was added after this comparison: most of its magnets, ordered alloys and semimetals, every crystal of over 24 atoms, and those with Pr, Nd or a noble gas.", "properties": {"work of separation": {"bar": "missed, with an error in a change of 1.18 J/m², against a bar of 0.45 and 1.44 for predicting no change", "least_change_taken_as_resolved": "1.45 J/m²"}, "contact potential": {"bar": "missed, with an error in a change of 0.41 eV, against a bar of 0.30 and 0.82 for predicting no change", "least_change_taken_as_resolved": "0.45 eV"}}}, "warnings": ["Nothing tests how far the two crystals would react in time, or whether this interface could be grown. Other faces, endings or oxygen contents can give very different values."], "substrate": {"formula": "Nb", "space_group": "Im-3m", "lattice_lengths_A": [3.294, 3.294, 3.294], "face": "(110)", "cells_in_the_ending": 1, "outer_planes_before_relaxing": "Nb, Nb at 2.3 Å", "bare_work_function_eV": 4.73}, "film": {"formula": "Fe", "space_group": "Im-3m", "lattice_lengths_A": [2.855, 2.855, 2.855], "face": "(110)", "cells_in_the_ending": 1, "outer_planes_before_relaxing": "Fe, Fe at 2.0 Å", "note": "The lattice lengths are the unstrained crystal's, and the bare levels the strained film's.", "bare_work_function_eV": 5.02}, "fit": "4 cells of Fe(110) on 3 of Nb(110), with [001] along [1-1-1], in 23.0 Å² and 39 atoms; the film is strained by −0.1% and −0.1% in the plane and +0.1% along its normal", "values": {"work_of_separation_J_per_m2": 4.8, "shortest_distance_across_A": 2.6, "contact_potential_eV": 0.3}, "standard_errors": {}, "definitions": {"work_of_separation_J_per_m2": "The energy to part the interface into two relaxed slabs, with the film still strained.", "shortest_distance_across_A": "The shortest distance between an atom of the substrate and one of the film.", "contact_potential_eV": "The film's work function less the substrate's, on the bare faces that join."}, "search": ["the learned potential PET-MAD, with D3's dispersion, relaxed 32 placings, and has a work of separation of 5.83 J/m² for this one", "the potential has no spin, and was given Cr in place of Fe", "in the search, ferromagnetic Fe kept its bulk's structure throughout"], "other_endings": [], "bonding": "shortest distance across 2.60 Å (Fe–Nb, the film's atom first); contacts within 1.17 times their covalent radii and 0.7 Å of both atoms' shortest: Fe–Nb 43.4 per nm² at 2.60–3.04 Å", "structure": {"cell_A": [[2.853, 0.0, 0.0], [0.0, 8.069, 0.0], [0.0, 0.0, 35.84]], "symbols": "Nb Nb Nb Nb Nb Nb Nb Nb Nb Nb Nb Nb Nb Nb Nb Fe Fe Fe Fe Fe Fe Fe Fe Fe Fe Fe Fe Fe Fe Fe Fe Fe Fe Fe Fe Fe Fe Fe Fe", "substrate_atoms": 15, "positions_from_the_learned_potential_A": [[2.85, 8.07, 7.1], [0.95, 1.34, 9.32], [0.0, 0.0, 11.67], [0.96, 1.34, 14.0], [2.75, 7.99, 16.36], [1.9, 2.69, 7.1], [2.85, 4.03, 9.32], [1.9, 2.69, 11.67], [0.01, 4.03, 13.98], [2.02, 2.76, 16.37], [0.95, 5.38, 7.1], [1.9, 6.72, 9.32], [0.95, 5.38, 11.67], [1.89, 6.72, 13.98], [0.95, 5.38, 16.34], [2.38, 3.36, 28.74], [0.96, 3.36, 26.72], [2.38, 3.36, 24.7], [0.96, 3.36, 22.68], [2.38, 3.36, 20.66], [0.96, 3.36, 18.64], [2.38, 7.39, 28.74], [0.96, 7.39, 26.72], [2.38, 7.39, 24.7], [0.96, 7.39, 22.68], [2.38, 7.39, 20.66], [0.96, 7.39, 18.64], [0.96, 5.38, 28.74], [2.38, 5.38, 26.72], [0.96, 5.38, 24.7], [2.38, 5.38, 22.68], [0.96, 5.38, 20.66], [2.38, 5.38, 18.64], [0.96, 1.34, 28.74], [2.38, 1.34, 26.72], [0.96, 1.34, 24.7], [2.38, 1.34, 22.68], [0.96, 1.34, 20.66], [2.38, 1.34, 18.64]], "relaxed_positions_A": [[2.85, 8.07, 7.1], [0.95, 1.34, 9.32], [0.0, 0.0, 11.67], [0.95, 1.34, 13.98], [2.79, 8.01, 16.34], [1.9, 2.69, 7.1], [2.85, 4.03, 9.32], [1.9, 2.69, 11.67], [0.01, 4.04, 13.96], [1.97, 2.74, 16.34], [0.95, 5.38, 7.1], [1.9, 6.72, 9.32], [0.95, 5.38, 11.67], [1.89, 6.72, 13.97], [0.95, 5.38, 16.34], [2.38, 3.36, 28.7], [0.96, 3.36, 26.68], [2.38, 3.36, 24.66], [0.95, 3.36, 22.65], [2.37, 3.36, 20.63], [0.89, 3.37, 18.61], [2.38, 7.39, 28.7], [0.96, 7.39, 26.68], [2.38, 7.39, 24.66], [0.96, 7.39, 22.65], [2.39, 7.4, 20.63], [1.02, 7.38, 18.61], [0.96, 5.38, 28.7], [2.38, 5.38, 26.68], [0.96, 5.38, 24.66], [2.38, 5.38, 22.65], [0.96, 5.38, 20.62], [2.38, 5.38, 18.6], [0.96, 1.34, 28.7], [2.38, 1.34, 26.68], [0.96, 1.34, 24.66], [2.38, 1.34, 22.65], [0.96, 1.34, 20.64], [2.38, 1.34, 18.61]], "largest_force_eV_per_A": 0.052}, "run_times": ["structure search with the learned potential PET-MAD and D3 (39 atoms): 51 s on 16 vCPUs (AMD EPYC).", "r²SCAN+rVV10 relaxation of a slab in our DFT code, 3 runs (15 to 39 atoms): 26 to 148 s each on 16 vCPUs (AMD EPYC).", "r²SCAN+rVV10 single point of a slab in our DFT code, 3 runs (15 to 39 atoms): 16 to 145 s each on 16 vCPUs (AMD EPYC, Intel Xeon)."]}